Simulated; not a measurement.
{"formula": "HfCoSi", "space_group": "Pnma", "property": "orbital make-up of the electronic states", "method": {"name": "r²SCAN, with Löwdin's projections of the states", "program": "our DFT code", "known_error": "In our tests on 61 crystals, our DFT code and VASP agreed within 0.05 eV on a centre and 1 point on a share nine times in ten, but another choice of orbitals often changes a share by 10 to 60% of itself, and typically moves a centre by 0.1 eV, or by 0.3 for an early metal's d and 0.7 for a metal's p."}, "notes": ["Our DFT code projects the states on free atoms' orbitals, made orthogonal by Löwdin's method, and our own script averages over energy, so counts and shares are approximate.", "A shell's centre is the mean energy of the middle 80% of its filled states, over all its element's atoms, and its marks are the means around their 10% and 90% points. Its count includes its share of the bonds, so a formally empty shell has one too.", "Energies are from the Fermi level, and states are counted down to −12 eV, or −17 for Hf 5d and Si 3p. A shell may have gaps between its marks, so its centre is a mean and needn't be a level. Weight in a distant band can pull a mark far out, and the centre too.", "Densities of states are of both spins, and are converged to about 5%, except beside narrow peaks and in dips. Those at the Fermi level are averaged over about 0.1 eV, so beside a steep edge they take in its tail.", "The rest of the states lies in shells that aren't named, such as most elements' outer s, or in no orbital, as between the atoms. Most metals' empty p shells aren't projected on, so their neighbours' counts and shares take in part of that weight.", "These states are calculated without spin–orbit coupling, which would split Hf 5d.", "The remaining notes are on the crystal's structure and ground state.", "r²SCAN can give a metal moments that are too large, or that the real one lacks, and can choose the wrong order."], "values": {"filled_shells": {"Hf 5d": {"electrons_per_atom": 3.2, "centre_eV": -2.77, "lower_mark_eV": -7.1, "upper_mark_eV": -0.6}, "Co 3d": {"electrons_per_atom": 7.9, "centre_eV": -2.11, "lower_mark_eV": -3.9, "upper_mark_eV": -0.8}, "Si 3p": {"electrons_per_atom": 3.1, "centre_eV": -3.67, "lower_mark_eV": -5.9, "upper_mark_eV": -1.2}}, "states_at_the_fermi_level_per_eV_per_atom": 0.4, "mean_states_per_eV_per_atom_in_ranges_from_the_fermi_level": {"−1.5 to 0 eV": 0.86, "−0.3 to 0 eV": 0.4, "0 to 0.3 eV": 0.43, "0 to 1.5 eV": 0.52}, "shares_at_the_fermi_level_percent": {"Hf 5d": 43, "Co 3d": 42, "Si 3p": 10, "the rest": 6}, "states_at_the_fermi_level_per_eV_per_atom_of_its_element": {"Hf 5d": 0.51, "Co 3d": 0.5, "Si 3p": 0.12}}, "structure": {"cell": {"a": 6.351, "b": 3.86, "c": 7.017}, "sites": [["Hf", "4c", 0.0041, 0.25, 0.1941], ["Co", "4c", 0.1508, 0.25, 0.5649], ["Si", "4c", 0.2834, 0.25, 0.8924]], "relaxed_in": "r²SCAN", "starting_structure": "a calculated one from the Materials Project"}, "ground_state": {"method": "r²SCAN", "program": "our DFT code", "energy_above_hull_meV_per_atom": 0, "magnetic_order": "ferromagnetic"}, "notes_on_the_results": {"notes": ["Within 1.5 eV of the Fermi level the density of states, per eV and atom and averaged over about 0.1 eV, is highest (1.50) at the lower end of that range. Within 1.5 eV of the Fermi level it is lowest (0.34) at +1.00 eV."]}, "run_times": {"this_property": ["Our DFT code, r²SCAN single point with density of states (12 atoms, 270 k-points, 1,870-point k-mesh for the density of states, spin-polarised): 74 s on 16 vCPUs (AMD EPYC)."]}}